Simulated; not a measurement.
{"formula": "Bi2MgCrO6", "space_group": "P-1", "property": "magnetic moments under pressure", "method": {"name": "r²SCAN+U (U = 1 eV on Cr), from cells of slightly less and more volume with the shape and atoms relaxed, at 0 K", "program": "dft", "known_error": "In our tests of r²SCAN on three strongly magnetic metals, the net moment's fall with pressure was within 12% of the measured one in two of them, but three times too small in YFe₂, and in 29 crystals whose d ln m/d ln V was 1 or more, another meta-GGA found no magnetic order in half, and typically differed by a factor of two in the rest."}, "notes": ["The values leave out spin–orbit coupling.", "The remaining notes are on the crystal's structure and ground state.", "r²SCAN+U can choose the wrong magnetic order, or give one to a crystal that really has none.", "With a U, an order of the d orbitals can distort a crystal far more than it really does."], "caution": "Some of these results are doubtful; see the notes after them.", "values": {"log_moment_slope_with_log_volume": 0.61, "hydrostatic_bulk_modulus_GPa": 140}, "structure": {"cell": {"a": 5.43, "b": 5.458, "c": 5.502, "alpha": 60.74, "beta": 89.56, "gamma": 60.27}, "sites": [["Bi", "2i", 0.2213, 0.5222, 0.7178], ["Mg", "1a", 0, 0, 0], ["Cr", "1f", 0.5, 0, 0.5], ["O", "2i", 0.199, 0.4909, 0.3122], ["O", "2i", 0.1994, 0.9964, 0.3195], ["O", "2i", 0.352, 0.9278, 0.819]], "relaxed_in": "r²SCAN+U (U = 1 eV on Cr)", "starting_structure": "a calculated one from the Alexandria database"}, "ground_state": {"method": "r²SCAN+U", "program": "dft", "energy_above_hull_meV_per_atom": 89, "magnetic_order": "ferromagnetic", "kind_of_order_is_decided_in_this_method": false}, "notes_on_the_results": {"notes": ["With 2% less and more volume (steps of 0.02 in ln V), and the shape and atoms relaxed, in the same magnetic order, the pressure changes by +2.98 and −2.62 GPa, which is a bulk modulus of 140 GPa. Each 1% of volume changes a by 0.29%, b by 0.32% and c by 0.42%, and the angles too.", "The integral of the spin density's size, which is 0.25 μB per atom, changes by −1.11% when squeezed and by +1.35% when stretched, so d ln m/d ln V is 0.61. The net moment doesn't change.", "Its elastic constants didn't settle whether the structure is mechanically stable, and these results are for it with its symmetry kept.", "The remaining notes are on the crystal's structure and ground state.", "The crystal's relaxation began in space group C2/m with 10 atoms in the primitive cell, and didn't keep that symmetry.", "The magnetic order is undecided, since the lowest states are too close to rank with confidence.", "The crystal comes out as a metal with its U, which suits insulators: a U favours moments, and an order of charges or orbitals that would open a gap can be missed.", "Spin–orbit coupling takes the ground state's density of states at the Fermi level from 0.07 to 0.09 per eV per atom."]}, "run_times": {"this_property": ["r²SCAN+U relaxation in a fixed cell, 9 runs (20 atoms, 450 k-points, spin-polarised): from 94 s (4 steps) to 15 min (5 steps) on 16 vCPUs, summing to 46 min."]}}